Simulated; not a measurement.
{"formula": "PdGeTe", "space_group": "Pca2_1", "property": "optical response and colour of a metal", "method": {"name": "r²SCAN", "program": "dft", "known_error": "In our tests on 21 metals, its reflectance near 633 nm missed the measured one by 4 percentage points in the median, but by 19 to 28 in copper, TiN and AuAl₂, and in an earlier test by 38 in VN."}, "notes": ["The spectrum is that of independent particles, without local fields or spin–orbit coupling. The free electrons' damping isn't calculated, but taken as 0.1 eV. The transitions between bands are smeared by 0.1 eV, and their lifetimes, which would smooth peaks and dips, are left out.", "A reflectance is a flat surface's at normal incidence, and the colour is that of its mirror reflection in daylight. They and ε are means over polarisations. The film is free-standing and has that mean ε, and the sunlight is AM1.5G. The sphere is far smaller than the wavelength, and a value for a range is a mean over photon energy. The dip is the lowest clear local minimum from 390 to 750 nm, and its place is only rough.", "The lowest plasmon is taken as the first energy at which ε₁ rises through zero with an ε₂ under 2, or under 5 if that zero is sharp. The strongest peak of energy loss can lie far higher. Over 8 eV ε₁ often grazes zero, so the plasmon can be many eV wide, and another zero could have counted. Its energy hasn't been tested against measurement."], "caution": "The crystal's structure or ground state is in some doubt; see the notes after the results.", "values": {"unscreened_plasma_energy_of_free_electrons_eV": 1.64, "least_unscreened_plasma_energy_over_polarisations_eV": 1.53, "polarisation_of_plasmon_and_onset": "along a", "lowest_plasmon_eV": 17.66, "interband_onset_eV": null, "reflectance_percent": {"450 nm": 58, "550 nm": 58, "633 nm": 59, "650 nm": 59}, "permittivity_at_633_nm": {"ε1": 6.1, "ε2": 32}, "dip_in_reflectance": {"wavelength_nm": 480, "reflectance_percent": 55}, "interband_ε2": {"0.5 eV": 15, "0.75 eV": 26, "1 eV": 26, "1.25 eV": 32, "1.5 eV": 39, "2 eV": 32, "3 eV": 23, "5 eV": 6.8}, "colour_CIELAB": {"L*": 81, "a*": 2, "b*": 0, "C*": 2}, "sunlight_absorbed_by_an_opaque_piece_percent": 42, "daylight_through_a_10_nm_film_percent": 15, "width_of_hyperbolic_range_eV": 0.0, "absorption_of_a_small_sphere_in_water_um2_per_um3": {"400 to 700 nm": 9.7, "700 to 1350 nm": 2.5}, "mean_interband_ε2_from_800_to_2500_nm": 28}, "structure": {"cell": {"a": 6.318, "b": 6.366, "c": 6.313}, "sites": [["Pd", "4a", 0.0156, 0.2301, 0], ["Ge", "4a", 0.1242, 0.1185, 0.3694], ["Te", "4a", 0.1221, 0.6382, 0.1161]], "relaxed_in": "r²SCAN", "starting_structure": "a calculated one, made by putting other elements into a structure from the Materials Project or the Crystallography Open Database and relaxing it with the learned potential PET-OMat"}, "ground_state": {"method": "r²SCAN", "program": "dft", "energy_above_hull_meV_per_atom": 25, "magnetic_order": "none"}, "notes_on_the_results": {"notes": ["The free electrons' plasma energy is 1.64 eV (1.8 along a, 1.6 along b and 1.5 along c). The plasmon is given for light polarised along a, where the crystal conducts best. That polarisation's ε₁ first rises through zero at 0.24 eV, but with an ε₂ of 26 that is too damped to count as a plasmon. The lowest zero that is sharp, or has little loss, is the plasmon at 17.66 eV.", "Up to 8 eV, the mean ε₂ of the transitions between bands has a local peak of 39 at 1.6 eV. For light polarised along a, the ε₂ of the transitions between bands is already over 1 at 0.3 eV, the lowest energy that is looked at, so no onset is given. A clear window, in which it stays under 1 just above the plasmon, is looked for only where the plasmon lies under 5 eV.", "At 633 nm, depending on the polarisation, it reflects 56% along a, 61% along b and 59% along c, a contrast of 5 points.", "The absorption of a small sphere of it in water has no strong, clear peak between 0.5 and 5 eV, but rises to 79 μm² per μm³ by 5 eV. The sphere's plasmon needs ε₁ near −3.5 and a small ε₂.", "From 2.00 eV to 2.48 eV, ε₁ is negative for one polarisation and positive for another, and that is the widest of several such stretches. But to count as hyperbolic it has to be larger in size than ε₂ in both, and no such range is 0.05 eV wide. Within that stretch it comes nearest at 2.36 eV, where ε is 6.1 + 25i along a, −0.79 + 22i along b and −2.4 + 27i along c.", "The remaining notes are on the crystal's structure and ground state.", "The crystal lies 25 meV per atom above another structure of this formula, one built by analogy in space group Pbca."]}, "run_times": {"this_property": ["r²SCAN single point with independent-particle optics (12 atoms, 250 k-points, 191 bands, k·p interpolation between the k-points): 4.2 min on 4 vCPUs (AMD EPYC)."]}}